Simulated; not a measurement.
{"formula": "PdV2S5", "space_group": "C2/m", "property": "relaxed structure and formation energy", "method": {"name": "r²SCAN", "program": "dft", "known_error": "On magnetic metals in our tests, it missed measured formation enthalpies by 0.08 eV per atom and volumes by 2% on average. Its competing phases and elements may have used any of our builds. Put on one zero, their energies agreed within 0.13 meV per atom in nine of ten, but about one magnetic run in fifty ended in another state."}, "notes": ["A learned potential took the relaxation's first steps, and DFT finished it. No distortion of lower symmetry was looked for, except any that an order of spins or orbitals brings, so the crystal may be unstable against one.", "The hull is built from a list of measured and predicted phases of these elements, in the same method. Most of those were relaxed by a learned potential and then loosely by DFT, which in a few left the potential's cell as it was.", "In our tests the cohesive energies of 22 transition metals missed by 0.4 eV per atom on average, and a compound carries its elements' errors in proportion.", "The states at the Fermi level are averaged over about 0.1 eV.", "A label such as Pd1 counts that element's sites, in the structure's order.", "The formation energy is relative to fcc Pd (ferromagnetic in r²SCAN, unlike the real metal; the moments lower that metal by about 10 meV per Pd atom), bcc V and orthorhombic S₈.", "Our list of phases has no other structure of this formula, so none was compared.", "Without a U, r²SCAN can turn an insulating sulfide or selenide with moments into a metal, as r²SCAN did GaV₄S₈ in our tests, though most such metals had no gap in HSE06 either.", "r²SCAN can give a metal moments that are too large, or that the real one lacks, and can choose the wrong order."], "caution": "Some of these results are doubtful; see the notes after them.", "values": {"formation_energy_eV_per_atom": -0.833, "energy_above_hull_meV_per_atom": 74, "cohesive_energy_eV_per_atom": 4.36, "band_gap_eV": 0.0, "states_at_fermi_level_per_eV_per_atom": 0.19, "unenhanced_sommerfeld_coefficient_mJ_per_K2_per_mol_of_atoms": 0.45, "density_g_per_cm3": 4.35, "volume_Å3_per_atom": 17.59, "magnetic_order": "antiferromagnetic", "kind_of_order_is_decided_in_this_method": false, "net_moment_μB_per_formula_unit": 0.0, "dimensions_of_bonding": 3, "is_polar": false, "nearest_neighbours_Å": {"Pd–S": 2.32, "V–S": 2.34}, "neighbours": {"Pd1": "4 S (2 at 2.32 and 2 at 2.33 Å) and 4 V at 3.11 Å [PdS₄ square, angles 80 to 100°]", "Pd2": "4 S at 2.41 Å and 2 V at 3.03 Å [PdS₄ square, angles 81 to 99°]", "V1": "7 S (4 at 2.36, 2 at 2.47 and 1 at 2.61 Å), 1 Pd at 3.03 Å and 4 V (2 at 3.14 and 2 at 3.23 Å)", "V2": "6 S (3 at 2.34, 2 at 2.35 and 1 at 2.36 Å), 2 Pd at 3.11 Å and 4 V (2 at 3.14 and 2 at 3.23 Å) [VS₆ trigonal prism]", "S1 and S2": "1 Pd at 2.32 to 2.33 Å and 2 V at 2.34 to 2.35 Å", "S3 and S5": "3 V at 2.34 to 2.36 Å", "S4": "2 Pd at 2.41 Å and 3 V (2 at 2.47 and 1 at 2.61 Å)"}, "shortest_distances_of_other_pairs_Å": {"Pd–Pd": 3.14}, "lowest_mixture_of_other_formulas": [{"formula": "V5S8", "space_group": "C2/m", "share_of_atoms": 0.65, "formation_energy_eV_per_atom": -1.2, "structure_is_from": "the Materials Project"}, {"formula": "PdS2", "space_group": "Pbca", "share_of_atoms": 0.3, "formation_energy_eV_per_atom": -0.344, "structure_is_from": "the Materials Project"}, {"formula": "PdS", "space_group": "P4_2/m", "share_of_atoms": 0.05, "formation_energy_eV_per_atom": -0.467, "structure_is_from": "the Materials Project"}], "energy_above_that_mixture_meV_per_atom": 74}, "structure": {"cell": {"a": 12.271, "b": 3.138, "c": 15.633, "beta": 110.76}, "sites": [["Pd", "2a", 0, 0, 0], ["Pd", "2c", 0, 0, 0.5], ["V", "4i", 0.1418, 0, 0.3761], ["V", "4i", 0.4334, 0, 0.8166], ["S", "4i", 0.0802, 0, 0.8855], ["S", "4i", 0.1686, 0, 0.1292], ["S", "4i", 0.2636, 0, 0.6862], ["S", "4i", 0.3508, 0, 0.5001], ["S", "4i", 0.5064, 0, 0.6961]], "relaxed_in": "r²SCAN", "before_relaxation": {"source": "a guess, made by putting other elements into another crystal's structure, and relaxing or resizing it with learned potentials", "space_group": "C2/m", "cell": {"a": 12.371, "b": 3.141, "c": 15.282, "beta": 106.91}, "sites": [["Pd", "2a", 0, 0, 0], ["Pd", "2c", 0, 0, 0.5], ["V", "4i", 0.1472, 0, 0.3775], ["V", "4i", 0.427, 0, 0.8159], ["S", "4i", 0.071, 0, 0.8747], ["S", "4i", 0.168, 0, 0.1193], ["S", "4i", 0.2612, 0, 0.6922], ["S", "4i", 0.3504, 0, 0.4971], ["S", "4i", 0.4973, 0, 0.6893]]}}, "notes_on_the_results": {"notes": ["Through its 4 S, Pd1 shares edges with 4 V. Through its 4 S, Pd2 shares edges with 2 Pd and 2 V, and corners with 8 V. Through its 7 S, V1 shares faces with 2 V, edges with 1 Pd and 4 V, and corners with 4 Pd. Through its 6 S, V2 shares edges with 2 Pd and 4 V.", "The magnetic order is undecided, since the lowest states are too close to rank with confidence.", "It has no gap, as the valence and conduction bands overlap, by at least 0.27 eV."]}, "run_times": {"relaxation_and_ground_state": ["The learned potential PET-OMat, first guess at the structure, which DFT may not use (16 atoms): 10 s on 4 vCPUs (AMD EPYC).", "r²SCAN single point (16 atoms, 40 k-points, spin-polarised): 28 s on 4 vCPUs (AMD EPYC).", "r²SCAN single point, 29 runs: from 9 s (16 atoms, 225 k-points, light settings) to 2.0 min (32 atoms, 192 k-points, spin-polarised) on 16 vCPUs, summing to 18 min.", "r²SCAN relaxation, 4 runs: from 16 s (16 atoms, 144 k-points, 6 steps) to 3.0 min (32 atoms, 192 k-points, spin-polarised, 7 steps) on 16 vCPUs (AMD EPYC), summing to 5.8 min.", "r²SCAN single point, 8 runs (32 atoms, 120 k-points, spin-polarised, light settings): 3.8 to 5.9 min each on 16 vCPUs, summing to 37 min.", "r²SCAN single point with band energies, 3 runs (32 atoms, 192 k-points, spin-polarised): from 71 s (bands at 27 k-points) to 2.5 min (bands at 174 k-points) on 16 vCPUs, summing to 5.5 min.", "Together these used 18 vCPU-hours."]}}